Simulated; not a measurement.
{"formula": "MgZnSe2", "space_group": "Pmn2_1", "property": "piezoelectric response", "method": {"name": "r²SCAN+rVV10, from the Berry phases and stresses of strained cells, the Born charges and the vibrations at Γ, at 0 K, with the response to a field in r²SCAN", "program": "dft", "known_error": "In our tests of r²SCAN on three crystals like wurtzite, d₃₃ was 2 to 20% from the measured one, and a soft crystal's coefficients, or those whose electrons' and atoms' parts largely cancel, can be much further off."}, "notes": ["The coefficients are the independent ones of one domain, in Voigt's notation, with x along a and y in the plane of a and b. e is for a held strain, and d for a free crystal.", "The remaining notes are on the crystal's structure and ground state.", "The gap in r²SCAN+rVV10 is typically 20 to 30% too narrow, by our tests."], "caution": "Some of these results are doubtful; see the notes after them.", "structure": {"cell": {"a": 4.08, "b": 8.203, "c": 5.783}, "sites": [["Mg", "2a", 0, 0.1315, 0], ["Zn", "2a", 0, 0.6188, 0.004], ["Se", "2a", 0, 0.3832, 0.264], ["Se", "2a", 0, 0.8679, 0.2374]], "relaxed_in": "r²SCAN+rVV10", "starting_structure": "a calculated one from the Alexandria database"}, "values": {"largest_longitudinal_e_C_per_m2": 0.18, "largest_longitudinal_d_pC_per_N": 3.0, "largest_shear_d_pC_per_N": 5.4, "size_of_hydrostatic_d_pC_per_N": 0.0, "largest_longitudinal_g_mV_m_per_N": 41.5, "largest_thickness_coupling_k2_percent": 0.5, "largest_shear_thickness_coupling_k2_percent": 1.2, "largest_clamped_film_e31f_C_per_m2": 0.17, "largest_harvesting_figure_GPa": 0.4, "e_C_per_m2": {"e15": -0.16, "e24": 0.16, "e31": -0.13, "e32": 0.16, "e33": -0.02}, "d_pC_per_N": {"d15": -5.4, "d24": 4.9, "d31": -1.7, "d32": 2.8, "d33": -1.1}, "elastic_constants_GPa": {"C11": 94.8, "C12": 30.9, "C13": 48.3, "C22": 94.7, "C23": 51.4, "C33": 76.1, "C44": 31.8, "C55": 30.7, "C66": 12.8}}, "ground_state": {"method": "r²SCAN+rVV10", "program": "dft", "energy_above_hull_meV_per_atom": 25, "magnetic_order": "none"}, "notes_on_the_results": {"notes": ["The longitudinal e is largest in size along (x, y, z) = (0.81, 0.00, 0.59), at −0.18 C/m². Of that, +0.63 comes from the electrons with the atoms held, and −0.81 from the atoms' shifts.", "A plate's most nearly longitudinal thickness vibration has a coupling k² of up to 0.5%, with the plate's normal along (x, y, z) = (0.80, 0.00, 0.60). Along it, the static permittivity with the cell held is 8.0, and the stiffness against stretching is 99 GPa. A shear thickness vibration's k² is up to 1.2%, with the normal along a. Its motion is along (x, y, z) = (0.00, 0.00, 1.00), with an e of 0.16 C/m² in size and a stiffness at zero field of 30.7 GPa. The static permittivity along that normal is 8.0.", "In a film that its substrate holds in the plane, the transverse coefficient e₃₁,f, which is the charge on its faces for a stretch in the plane, is up to 0.17 C/m² in size, with the film's normal along c. With that normal, e₃₁,f is +0.17 C/m² for a stretch along (x, y, z) = (0.00, 1.00, 0.00), against −0.12 for one across that. Of the +0.17, −0.54 comes from the electrons with the atoms held, and +0.71 from the atoms' shifts, to which the vibration at 212 cm⁻¹ (54% Se and 45% Zn, by kinetic energy) gives +0.38. The harvesting figure e₃₁,f²/ε is up to 0.4 GPa, with the normal along c, where the film's relative permittivity is 7.9.", "In size, the largest longitudinal d is 3.0 pC/N, along (x, y, z) = (0.78, 0.00, 0.63). The largest voltage coefficient g of a plate with electrodes on its faces, which is d over the free crystal's permittivity, both along its normal, is 41.5 mV m/N, along (x, y, z) = (0.77, 0.00, 0.63). The largest shear coefficient of any cut is 5.4 pC/N in size, with the field along a, and the shear in a plane that contains the field. The hydrostatic coefficient, which is the polarisation that an equal pressure on all sides gives, is 0.0 pC/N in size. For a field along the polar axis, in whichever sense gives the larger result, the least of the three principal strain coefficients is −1.7 pC/N.", "The electrons' and the atoms' parts largely cancel, so e and the figures that follow from it are rough."]}, "run_times": {"this_property": ["r²SCAN+rVV10 finite-difference Γ-point phonons with their ground state (8 atoms, 80 k-points): 2.3 min on 16 vCPUs (Intel Xeon).", "r²SCAN DFPT permittivity and Born charges with their ground state (8 atoms, 80 k-points, 350-point k-mesh for the density and further k-points of its own for the field's response): 69 s on 16 vCPUs (Intel Xeon).", "r²SCAN+rVV10 single point with Berry-phase polarisation, 7 runs (8 atoms, 90 k-points): 56 to 73 s each on 4 vCPUs (AMD EPYC), summing to 7.4 min.", "Together these used 85 vCPU-minutes."]}}